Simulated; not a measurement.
{"formula": "CsYCu2Sb2", "space_group": "P-3m1", "property": "relaxed structure and formation energy", "method": {"name": "r²SCAN+rVV10", "program": "dft"}, "notes": ["A learned potential took the relaxation's first steps, and DFT finished it. No distortion of lower symmetry was looked for, except any that an order of spins or orbitals brings, so the crystal may be unstable against one.", "The values with spin–orbit coupling rest on a further run, with no atom moved. All the others leave it out.", "The hull is built from a list of measured and predicted phases of these elements, in the same method. Most of those were relaxed by a learned potential and then loosely by DFT, which in a few left the potential's cell as it was.", "In our tests the cohesive energies of 22 transition metals missed by 0.4 eV per atom on average, and a compound carries its elements' errors in proportion.", "The states at the Fermi level are averaged over about 0.1 eV.", "Our list of phases has no other structure of this formula, so none was compared."], "structure": {"cell": {"a": 4.422, "c": 9.708}, "sites": [["Cs", "1a", 0, 0, 0], ["Y", "1b", 0, 0, 0.5], ["Cu", "2d", "1/3", "2/3", 0.3256], ["Sb", "2d", "1/3", "2/3", 0.7002]], "relaxed_in": "r²SCAN+rVV10", "before_relaxation": {"source": "a calculated one from the Alexandria database", "space_group": "P-3m1", "cell": {"a": 4.487, "c": 9.801}, "sites": [["Cs", "1a", 0, 0, 0], ["Y", "1b", 0, 0, 0.5], ["Cu", "2d", "1/3", "2/3", 0.333], ["Sb", "2d", "1/3", "2/3", 0.6986]]}}, "values": {"formation_energy_eV_per_atom": -0.659, "energy_above_hull_meV_per_atom": 16, "cohesive_energy_eV_per_atom": 3.82, "band_gap_eV": 0.0, "states_at_fermi_level_per_eV_per_atom": 0.15, "unenhanced_sommerfeld_coefficient_mJ_per_K2_per_mol_of_atoms": 0.36, "density_g_per_cm3": 5.98, "volume_Å3_per_atom": 27.4, "magnetic_order": "none", "formation_energy_with_spin_orbit_eV_per_atom": -0.659, "band_gap_with_spin_orbit_eV": 0.0, "states_at_fermi_level_with_spin_orbit_per_eV_per_atom": 0.16, "dimensions_of_bonding": 3, "is_polar": false, "nearest_neighbours_Å": {"Cu–Sb": 2.57, "Y–Cu": 3.06, "Cs–Sb": 3.87}, "neighbours": {"Cs": "6 Sb at 3.87 Å, 6 Cu at 4.06 Å and 6 Cs at 4.42 Å", "Y": "6 Cu at 3.06 Å and 6 Sb at 3.21 Å", "Cu": "3 Sb at 2.57 Å, 3 Y at 3.06 Å and 3 Cs at 4.06 Å [1 more Sb at 3.64 Å]", "Sb": "3 Cu at 2.57 Å, 3 Y at 3.21 Å and 3 Cs at 3.87 Å [1 more Cu at 3.64 Å]"}, "lowest_mixture_of_other_formulas": [{"formula": "CsSb", "space_group": "P2_12_12_1", "share_of_atoms": 0.333, "formation_energy_eV_per_atom": -0.621, "structure_is_from": "the Materials Project"}, {"formula": "YSb", "space_group": "Fm-3m", "share_of_atoms": 0.333, "formation_energy_eV_per_atom": -1.405, "structure_is_from": "the Materials Project"}, {"formula": "Cu", "share_of_atoms": 0.333}], "energy_above_that_mixture_meV_per_atom": 16}, "notes_on_the_results": {"notes": ["The formation energy is relative to bcc Cs, hcp Y (ferromagnetic in r²SCAN+rVV10, unlike the real metal; the moments lower that metal by about 40 meV per Y atom), fcc Cu and rhombohedral Sb.", "No lower state came from starting with parallel spins.", "Its electrons could fill whole bands, but these overlap the next by at least 0.76 eV."], "on_the_method": {"known_error": "On compounds with a large volume per atom in our tests, it missed measured formation enthalpies by 0.06 eV per atom and volumes by 1.7% on average. Its competing phases and elements may have used any of our builds. Put on one zero, their energies agreed within 0.13 meV per atom in nine of ten, but about one magnetic run in fifty ended in another state."}}, "run_times": {"relaxation_and_ground_state": ["The learned potential PET-MAD, first guess at the structure, which DFT may not use (6 atoms): 9 s on 4 vCPUs (Intel Xeon).", "r²SCAN+rVV10 single point, 5 runs (6 atoms): from 14 s to 19 s (both of those: 243 k-points, spin-polarised, light settings) on 4 vCPUs (Intel Xeon), summing to 79 s.", "r²SCAN+rVV10 relaxation (6 atoms, 243 k-points, 6 steps): 8 s on 16 vCPUs (Intel Xeon).", "r²SCAN+rVV10 single point with band energies (6 atoms, 300 k-points, bands at 191 k-points): 13 s on 16 vCPUs (Intel Xeon).", "r²SCAN+rVV10 single point with density of states (6 atoms, 144 k-points, 1,152-point k-mesh for the density of states): 25 s on 4 vCPUs (Intel Xeon).", "r²SCAN+rVV10+SOC single point with density of states (6 atoms, 144 k-points, 1,152-point k-mesh for the density of states): 15 s on 16 vCPUs (Intel Xeon).", "Together these used 17 vCPU-minutes."]}}